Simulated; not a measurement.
{"formula": "Ti2GaB2", "space_group": "Cmmm", "property": "optical response and colour of a metal", "method": {"name": "r²SCAN", "program": "dft", "known_error": "In our tests on 21 metals, its reflectance near 633 nm missed the measured one by 4 percentage points in the median, but by 19 to 28 in copper, TiN and AuAl₂, and in an earlier test by 38 in VN."}, "notes": ["The spectrum is that of independent particles, without local fields or spin–orbit coupling. The free electrons' damping isn't calculated, but taken as 0.1 eV. The transitions between bands are smeared by 0.1 eV, and their lifetimes, which would smooth peaks and dips, are left out.", "A reflectance is a flat surface's at normal incidence, and the colour is that of its mirror reflection in daylight. They and ε are means over polarisations. The film is free-standing and has that mean ε, and the sunlight is AM1.5G. The sphere is far smaller than the wavelength, and a value for a range is a mean over photon energy.", "The lowest plasmon is taken as the first energy at which ε₁ rises through zero with an ε₂ under 2, or under 5 if that zero is sharp. The strongest peak of energy loss can lie far higher. Over 8 eV ε₁ often grazes zero, so the plasmon can be many eV wide, and another zero could have counted. Its energy hasn't been tested against measurement."], "structure": {"cell": {"a": 3.03, "b": 11.13, "c": 3.316}, "sites": [["Ti", "4i", 0, 0.1417, 0], ["Ga", "2c", 0.5, 0, 0.5], ["B", "4j", 0, 0.2882, 0.5]], "relaxed_in": "r²SCAN", "starting_structure": "a calculated one from the Open Quantum Materials Database"}, "values": {"unscreened_plasma_energy_of_free_electrons_eV": 3.45, "least_unscreened_plasma_energy_over_polarisations_eV": 2.82, "polarisation_of_plasmon_and_onset": "along c", "lowest_plasmon_eV": 19.69, "interband_onset_eV": null, "reflectance_percent": {"450 nm": 46, "550 nm": 46, "633 nm": 49, "650 nm": 49}, "permittivity_at_633_nm": {"ε1": 4.5, "ε2": 18}, "interband_ε2": {"0.5 eV": 38, "0.75 eV": 32, "1 eV": 32, "1.25 eV": 29, "1.5 eV": 22, "2 eV": 18, "3 eV": 16, "5 eV": 13}, "colour_CIELAB": {"L*": 74, "a*": 2, "b*": 1, "C*": 2}, "sunlight_absorbed_by_an_opaque_piece_percent": 48, "daylight_through_a_10_nm_film_percent": 27, "width_of_hyperbolic_range_eV": 0.0, "absorption_of_a_small_sphere_in_water_um2_per_um3": {"400 to 700 nm": 13, "700 to 1350 nm": 5.3}, "mean_interband_ε2_from_800_to_2500_nm": 30}, "ground_state": {"method": "r²SCAN", "program": "dft", "energy_above_hull_meV_per_atom": 69, "magnetic_order": "none"}, "notes_on_the_results": {"notes": ["The free electrons' plasma energy is 3.45 eV (3.3 along a, 2.8 along b and 4.1 along c). The plasmon is given for light polarised along c, where the crystal conducts best. That polarisation's ε₁ first rises through zero at 0.86 eV, but with an ε₂ of 28 that is too damped to count as a plasmon. The lowest zero that is sharp, or has little loss, is the plasmon at 19.69 eV.", "For light polarised along c, the ε₂ of the transitions between bands is already over 1 at 0.3 eV, the lowest energy that is looked at, so no onset is given. A clear window, in which it stays under 1 just above the plasmon, is looked for only where the plasmon lies under 5 eV.", "The absorption of a small sphere of it in water has no strong, clear peak between 0.5 and 5 eV, but rises to 38 μm² per μm³ by 5 eV. The sphere's plasmon needs ε₁ near −3.5 and a small ε₂.", "From 4.85 eV to 5.79 eV, ε₁ is negative for one polarisation and positive for another, and that is the widest of several such stretches. But to count as hyperbolic it has to be larger in size than ε₂ in both, and no such range is 0.05 eV wide. Within that stretch it comes nearest at 5.19 eV, where ε is 1.7 + 11i along a, −0.38 + 10i along b and −2.2 + 14i along c."]}, "run_times": {"this_property": ["r²SCAN single point with independent-particle optics (5 atoms, 1,080 k-points, 540-point k-mesh for the optics, 53 bands, k·p interpolation between the k-points): 25 s on 4 vCPUs (Intel Xeon)."]}}